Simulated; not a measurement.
{"formula": "LaCe3Ac4N8", "space_group": "R-3m", "property": "relaxed structure and formation energy", "method": {"name": "r²SCAN", "program": "dft", "known_error": "On compounds other than oxides and halides in our tests, it missed measured formation enthalpies by 0.06 eV per atom and volumes by 1.6% on average."}, "notes": ["A learned potential took the relaxation's first steps, and DFT finished it. No distortion of lower symmetry was looked for, except any that an order of spins or orbitals brings, so the crystal may be unstable against one.", "The values with spin–orbit coupling rest on a further run, with no atom moved and the spins started along c. All the others leave it out.", "The hull is built from a list of measured and predicted phases of these elements, in the same method. Most of those were relaxed by a learned potential and then loosely by DFT, which in a few left the potential's cell as it was.", "The states at the Fermi level are averaged over about 0.1 eV.", "A label such as Ac1 counts that element's sites, in the structure's order.", "The formation energy is relative to double hcp La, fcc Ce, fcc Ac and N₂ molecules.", "Our list of phases has no other structure of this formula, so none was compared.", "r²SCAN leaves the 4f electron of trivalent Ce at the Fermi level, which can make an insulator a metal. A partly filled 4f shell has several states in r²SCAN, and a calculation can end in one that is up to 0.1 eV per atom above the lowest.", "Actinium has no stable isotope, so this crystal is radioactive.", "r²SCAN can give a metal moments that are too large, or that the real one lacks, and can choose the wrong order.", "The moment on Ce is the spin alone, without the orbital moment, which opposes the spin and is usually larger."], "caution": "Some of these results are doubtful; see the notes after them.", "values": {"formation_energy_eV_per_atom": -1.442, "energy_above_hull_meV_per_atom": 33, "cohesive_energy_eV_per_atom": 5.71, "band_gap_eV": 0.0, "states_at_fermi_level_per_eV_per_atom": 0.64, "unenhanced_sommerfeld_coefficient_mJ_per_K2_per_mol_of_atoms": 1.51, "density_g_per_cm3": 8.73, "volume_Å3_per_atom": 18.79, "magnetic_order": "ferromagnetic", "kind_of_order_is_decided_in_this_method": false, "net_moment_μB_per_formula_unit": 1.86, "formation_energy_with_spin_orbit_eV_per_atom": -1.445, "band_gap_with_spin_orbit_eV": 0.0, "states_at_fermi_level_with_spin_orbit_per_eV_per_atom": 0.64, "dimensions_of_bonding": 3, "is_polar": false, "nearest_neighbours_Å": {"Ce–N": 2.56, "La–N": 2.63, "Ac–N": 2.7}, "neighbours": {"La": "6 N at 2.63 Å, 6 Ce at 3.75 Å and 6 Ac at 3.77 Å [LaN₆ octahedron, angles 86 to 94°]", "Ce": "6 N (4 at 2.56 and 2 at 2.57 Å), 4 Ce at 3.75 Å, 2 La at 3.75 Å and 6 Ac at 3.77 Å [CeN₆ octahedron, angles 86 to 94°]", "Ac1": "6 N at 2.70 Å, 6 Ac at 3.75 Å and 6 Ce at 3.77 Å [AcN₆ octahedron, angles 85 to 95°]", "Ac2": "6 N (2 at 2.75 and 4 at 2.77 Å), 6 Ac at 3.75 Å, 4 Ce at 3.77 Å and 2 La at 3.77 Å [AcN₆ octahedron, angles 86 to 94°]", "N1": "3 Ce at 2.57 Å and 3 Ac at 2.75 Å", "N2": "2 Ce at 2.56 Å, 1 La at 2.63 Å and 3 Ac (1 at 2.70 and 2 at 2.77 Å)"}, "lowest_mixture_of_other_formulas": [{"formula": "AcN", "space_group": "P6_3mc", "share_of_atoms": 0.5, "formation_energy_eV_per_atom": -1.291, "structure_is_from": "the Materials Project"}, {"formula": "CeN", "space_group": "Fm-3m", "share_of_atoms": 0.25, "formation_energy_eV_per_atom": -1.7, "structure_is_from": "the Materials Project"}, {"formula": "LaCeN2", "space_group": "R-3m", "share_of_atoms": 0.25, "formation_energy_eV_per_atom": -1.619, "structure_is_from": "the Materials Project"}], "energy_above_that_mixture_meV_per_atom": 33}, "structure": {"cell": {"a": 7.501, "c": 18.507}, "sites": [["La", "3a", 0, 0, 0], ["Ce", "9e", 0.5, 0, 0], ["Ac", "3b", 0, 0, 0.5], ["Ac", "9d", 0.5, 0, 0.5], ["N", "6c", 0, 0, 0.2582], ["N", "18h", 0.1623, 0.8377, 0.591]], "relaxed_in": "r²SCAN", "before_relaxation": {"source": "a calculated one from the Alexandria database", "space_group": "R-3m", "cell": {"a": 7.465, "c": 18.487}, "sites": [["La", "3a", 0, 0, 0], ["Ce", "9e", 0.5, 0, 0], ["Ac", "3b", 0, 0, 0.5], ["Ac", "9d", 0.5, 0, 0.5], ["N", "6c", 0, 0, 0.261], ["N", "18h", 0.1602, 0.8398, 0.5934]]}}, "notes_on_the_results": {"notes": ["Through its 6 N, La shares edges with 6 Ce and 6 Ac, and corners with 6 Ac. Through its 6 N, Ce shares edges with 2 La, 4 Ce and 6 Ac, and corners with 6 Ac. Through its 6 N, Ac1 shares edges with 6 Ce and 6 Ac, and corners with 6 La. Through its 6 N, Ac2 shares edges with 2 La, 4 Ce and 6 Ac, and corners with 6 Ce.", "The magnetic order is undecided, since the lowest states are too close to rank with confidence."]}, "run_times": {"relaxation_and_ground_state": ["The learned potential PET-MAD, first guess at the structure, which DFT may not use (16 atoms): 10 s on 4 vCPUs (Intel Xeon).", "r²SCAN single point, 2 runs (16 atoms): 61 s (3×3×3 k-mesh, spin-polarised) and 74 s (196 k-points, light settings) on 4 vCPUs (Intel Xeon).", "r²SCAN single point, 12 runs: from 44 s (16 atoms, 196 k-points, spin-polarised, light settings) to 4.6 min (32 atoms, 108 k-points, spin-polarised, light settings) on 16 vCPUs (Intel Xeon), summing to 29 min.", "r²SCAN relaxation, 2 runs (16 atoms, 5×5×5 k-mesh, 8 steps): 73 s and 2.5 min (spin-polarised) on 16 vCPUs (Intel Xeon).", "r²SCAN single point with band energies (16 atoms, 784 k-points, bands at 101 k-points, spin-polarised): 3.5 min on 16 vCPUs (Intel Xeon).", "r²SCAN single point with density of states (16 atoms, 4×4×4 k-mesh, 8×8×8 k-mesh for the density of states, spin-polarised): 57 s on 16 vCPUs (Intel Xeon).", "r²SCAN+SOC single point with density of states (16 atoms, 4×4×4 k-mesh, 8×8×8 k-mesh for the density of states): 5.6 min on 16 vCPUs (Intel Xeon).", "Together these used 12 vCPU-hours."]}}